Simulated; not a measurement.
{"film": "amorphous SiO₂ of ordinary density, built by bond switching", "gas": "O₂", "method": "Plane-wave PAW DFT in VASP 6.6.1, at Γ, in fixed periodic cells with one neutral molecule or atom of the gas. The learned potential PET-MAD-S 1.6, with D3, proposed the sites and paths, and chose the optimiser's steps. It knows no spin, so it was shown N₂ in place of O₂. The search can therefore miss places where O₂ takes an electron from the film or reacts with it. Any structure here was then relaxed on r²SCAN+rVV10's own forces, with a cutoff of 400 eV and VASP's standard PAW datasets for most non-metals. Those settings also gave the vibrations, and leave multiple bonds such as N₂'s about 1% too long. Energies are single points at those structures, with more accurate datasets and a cutoff of 600 eV, in r²SCAN+rVV10, rev-vdW-DF2, PBE0-D3(BJ) and r²SCAN. The last lacks long-range dispersion, and any of them may prefer another site or path than the first's. O₂ is held in its triplet. Energies have no zero-point or thermal term, unless they say so.", "cells": "The film is modelled by 5 periodic cells, with no surface, which were chosen from 12 for a low energy and a wide gap. Each was built from chosen groups, with no dangling bond, by Wooten, Winer and Weaire's bond switching on our own rough springs, at a chosen 2.2 g/cm³, so its chemistry is assumed, and a deposited film has more defects. The learned potential PET-MAD-S 1.6 then relaxed each, with or without a brief anneal, and kept whichever of 50 or more local disturbances lowered it, and r²SCAN+rVV10 relaxed it to zero stress. This case tried 5 of them, with their atoms relaxed again in VASP.", "check_against_measurements": "This case is in a set that passed. r²SCAN+rVV10's medians, with zero-point energy, were compared with measurements by marks that were set beforehand. For He, Ne, H₂, O₂, Ar and N₂ in plain, melt-quenched amorphous SiO₂ they're 0.07 eV from silica glass's heats of solution on average, and five bind too strongly. That passes the mark of 0.1 eV, but is 64% of their mean size, so it shows little more than that they're small. SiO₂ of ordinary density that was built by bond switching does the same.", "known_errors": "These are in r²SCAN+rVV10, with percentages of the values' mean size. A case's cells scatter by 0.12 eV (33%) on average, as a standard deviation, so a median of five is itself rough. In cells of 22 films, nearly all of light elements, eight k-points, relaxing at the final settings, or single points in a second code (our DFT code) each moved the value by at most 0.006 eV (under 2%) on average, as did eight copies of the cell with one molecule, in the learned potential. A harder search from another seed found a site more than 0.05 eV lower in 1 of 30 cells, by 0.38 eV (57% of that one).", "film_alone": {"atoms_in_a_cell": {"Si": 36, "O": 72}, "density_g_per_cm3": 2.24, "median_gap_at_Γ_eV": {"r²SCAN+rVV10": 6.28, "rev-vdW-DF2": 5.5, "PBE0-D3(BJ)": 8.31, "r²SCAN": 6.41}}, "definitions": "A cell's energy of solution is that of moving one molecule or atom from the vacuum to the lowest site found in that cell, and is negative where it binds. The gas has to stay whole, with no new covalent bond, though it may bind to a metal's ion, and H₂O, NH₃, HF and H₂ to any cation. The potential relaxed it from dozens of starts in each cell, and r²SCAN+rVV10 from the lowest few of those. A real film also has rare sites that cells so small lack, which could hold the first of a gas more tightly. The gas's vibrations are harmonic, with the film held. One whose force constant is negative or under 0.05 eV/Å² is listed as soft, and is raised to that wherever it's used. The film's strain energy is that of its atoms as they stand, with the gas taken away, minus the relaxed film's. Two of the film's atoms count as bonded up to 0.33 Å beyond their covalent radii's sum, but not a metal to a metal, Si or Ge, nor two cations that only share an edge. A bond is listed as broken or made only if their distance also changes by more than 0.5 Å.", "cells_with_a_value": 5, "doubts": ["Some of these results are doubtful; see the notes after them."], "free_gas_in_r²SCAN+rVV10": {"bonds_Å": [1.224], "wavenumbers_per_cm": [1640]}, "median_energy_of_solution_eV": {"r²SCAN+rVV10": -0.32, "rev-vdW-DF2": -0.24, "PBE0-D3(BJ)": -0.21, "r²SCAN": -0.09}, "methods_with_dispersion_agree": {"on_the_sign": true, "spread_eV": 0.11, "as_a_percent_of_r²SCAN+rVV10's": 34}, "r²SCAN+rVV10's_median_with_the_gas's_zero-point_energy_eV": -0.29, "by_cell": {"cell 1": {"energy_above_the_free_gas_eV": {"r²SCAN+rVV10": -0.31, "rev-vdW-DF2": -0.26, "PBE0-D3(BJ)": -0.23, "r²SCAN": -0.1}, "r²SCAN+rVV10": {"zero-point_energy_above_the_free_gas's_eV": 0.02, "gas's_wavenumbers_per_cm": [30, 50, 60, 80, 100, 1640], "gas's_bonds_Å": [1.224], "nearest_contacts_Å": "O···O 3.14, O···O 3.14, O···O 3.17, O···O 3.19, O···O 3.19, O···O 3.25", "gas's_Bader_charge": -0.01, "gas's_share_of_its_free_spin": 0.99, "from_its_centre_to_the_untouched_film's_nearest_atom_Å": 3.15, "film's_largest_move_Å": "O 0.02", "film's_strain_energy_eV": 0.0, "film's_bonds_changed": "none", "gas's_atoms_from_its_centre_Å": "O 0.22 0.56 -0.10; O -0.22 -0.56 0.10", "film's_atoms_within_4_Å_of_that_centre": "O 1.72 -1.51 -2.18; O 0.58 -0.14 3.11; O -1.49 0.40 -2.78; O 2.77 -0.69 1.63; O -1.94 0.64 2.59; O -0.79 -2.11 -2.60; Si 1.86 -1.10 2.91; O -1.72 3.15 -0.52; O -1.22 -2.61 2.33; Si -0.83 0.35 3.75; Si 0.71 -2.68 -2.68; Si -1.88 -1.11 -3.23; O -0.38 2.86 -2.70; O 1.34 -2.62 2.70"}}, "cell 2": {"energy_above_the_free_gas_eV": {"r²SCAN+rVV10": -0.3, "rev-vdW-DF2": -0.26, "PBE0-D3(BJ)": -0.24, "r²SCAN": -0.11}, "r²SCAN+rVV10": {"zero-point_energy_above_the_free_gas's_eV": 0.01, "gas's_wavenumbers_per_cm": ["soft", 40, 50, 50, 80, 1630], "gas's_bonds_Å": [1.225], "nearest_contacts_Å": "O···O 3.19, O···O 3.22, O···O 3.25, O···O 3.27, O···O 3.32, O···O 3.33", "gas's_Bader_charge": -0.01, "gas's_share_of_its_free_spin": 1.0, "from_its_centre_to_the_untouched_film's_nearest_atom_Å": 3.25, "film's_largest_move_Å": "O 0.02", "film's_strain_energy_eV": 0.0, "film's_bonds_changed": "none", "gas's_atoms_from_its_centre_Å": "O 0.37 0.14 0.46; O -0.37 -0.14 -0.46", "film's_atoms_within_4_Å_of_that_centre": "O -2.70 1.48 1.00; O 2.30 -2.12 -1.03; O -0.37 -1.91 3.09; O 3.34 0.33 -1.44; O -1.09 -2.89 -1.98; O 2.66 2.54 -0.09; O -0.12 -1.05 -3.57; O 1.76 2.03 -2.61; O 3.14 1.05 1.95; Si 2.98 1.90 -1.54; O -2.54 -0.85 -2.89; O 1.54 -0.11 3.63; O -3.89 0.11 -0.82; Si -3.64 1.61 -0.32"}}, "cell 3": {"energy_above_the_free_gas_eV": {"r²SCAN+rVV10": -0.32, "rev-vdW-DF2": -0.21, "PBE0-D3(BJ)": -0.19, "r²SCAN": -0.09}, "r²SCAN+rVV10": {"zero-point_energy_above_the_free_gas's_eV": 0.03, "gas's_wavenumbers_per_cm": [50, 70, 100, 110, 140, 1640], "gas's_bonds_Å": [1.222], "nearest_contacts_Å": "O···O 2.87, O···O 2.94, O···O 3.11, O···O 3.13, O···O 3.15, O···O 3.18", "gas's_Bader_charge": -0.02, "gas's_share_of_its_free_spin": 0.99, "from_its_centre_to_the_untouched_film's_nearest_atom_Å": 2.81, "film's_largest_move_Å": "O 0.06", "film's_strain_energy_eV": 0.01, "film's_bonds_changed": "none", "gas's_atoms_from_its_centre_Å": "O 0.39 0.34 0.32; O -0.39 -0.34 -0.32", "film's_atoms_within_4_Å_of_that_centre": "O -1.97 1.84 0.93; O 2.03 -2.06 -0.12; O -1.46 -1.41 2.44; O 0.04 1.36 -2.89; O 3.46 0.06 -0.47; O -0.18 -3.49 0.29; O 2.28 2.09 -1.73; O -3.39 -0.42 0.94; O -0.77 -1.03 -3.35; O 1.00 -1.19 3.24; Si 1.26 -3.44 -0.41; Si -0.53 -0.88 3.62; O 2.73 0.64 2.53; Si -2.87 -1.73 1.73; Si -3.46 1.18 1.03; Si 3.43 1.66 -0.69; Si 3.55 -1.52 -0.30; Si -1.06 0.52 -3.73; O -0.69 0.73 3.82; Si -1.58 3.38 1.29; O 0.00 3.76 1.24; O -2.70 -2.85 0.59; O -1.64 -3.13 -1.86; Si 1.53 1.94 -3.15"}}, "cell 4": {"energy_above_the_free_gas_eV": {"r²SCAN+rVV10": -0.32, "rev-vdW-DF2": -0.24, "PBE0-D3(BJ)": -0.2, "r²SCAN": -0.09}, "r²SCAN+rVV10": {"zero-point_energy_above_the_free_gas's_eV": 0.02, "gas's_wavenumbers_per_cm": [40, 60, 70, 90, 110, 1630], "gas's_bonds_Å": [1.225], "nearest_contacts_Å": "O···O 2.97, O···O 3.01, O···O 3.02, O···O 3.08, O···O 3.10, O···O 3.19", "gas's_Bader_charge": -0.01, "gas's_share_of_its_free_spin": 0.99, "from_its_centre_to_the_untouched_film's_nearest_atom_Å": 3.07, "film's_largest_move_Å": "O 0.04", "film's_strain_energy_eV": 0.0, "film's_bonds_changed": "none", "gas's_atoms_from_its_centre_Å": "O -0.14 -0.06 -0.59; O 0.14 0.06 0.59", "film's_atoms_within_4_Å_of_that_centre": "O -1.52 2.59 0.72; O 2.89 0.18 -1.20; O 2.85 -1.09 1.00; O -2.76 -0.20 1.89; O 0.26 -3.35 -0.10; O -2.10 -2.55 0.82; O -0.72 -1.79 2.90; O -2.93 1.47 -1.21; O -2.44 -0.86 -2.36; Si -2.17 -1.70 2.20; O 1.59 2.30 -2.18; Si 3.30 -1.23 -0.54; Si -2.11 2.79 -0.78; O -0.86 3.08 -1.72; O 2.48 -2.47 -1.17; O 1.32 2.25 2.78; Si -1.34 -3.57 -0.19; Si 2.95 1.43 -2.22; O 0.83 -0.05 3.90"}}, "cell 5": {"energy_above_the_free_gas_eV": {"r²SCAN+rVV10": -0.32, "rev-vdW-DF2": -0.24, "PBE0-D3(BJ)": -0.21, "r²SCAN": -0.09}, "r²SCAN+rVV10": {"zero-point_energy_above_the_free_gas's_eV": 0.02, "gas's_wavenumbers_per_cm": [50, 60, 70, 100, 110, 1630], "gas's_bonds_Å": [1.224], "nearest_contacts_Å": "O···O 3.02, O···O 3.03, O···O 3.09, O···O 3.12, O···O 3.16, O···O 3.17", "gas's_Bader_charge": -0.02, "gas's_share_of_its_free_spin": 0.99, "from_its_centre_to_the_untouched_film's_nearest_atom_Å": 3.02, "film's_largest_move_Å": "O 0.04", "film's_strain_energy_eV": 0.0, "film's_bonds_changed": "none", "gas's_atoms_from_its_centre_Å": "O 0.58 -0.20 -0.02; O -0.58 0.20 0.02", "film's_atoms_within_4_Å_of_that_centre": "O -0.66 -1.77 -2.39; O -0.02 0.76 -3.03; O -0.84 -2.10 2.18; O 1.85 1.36 2.22; O -0.71 1.78 2.61; Si -0.81 -0.57 -3.47; O 1.84 -2.43 -1.96; O 2.44 1.19 -2.44; O -2.60 1.84 -1.82; O -2.52 -0.20 2.69; O 2.97 -2.12 0.57; O -3.50 -0.61 -1.28; Si 0.75 2.42 2.80; Si -2.42 -1.77 2.32; O -3.06 -2.08 0.88; O 3.12 2.22 -0.05; Si 0.35 -3.02 -2.34; Si 1.20 1.78 -3.28"}}}, "notes_on_the_results": {"doubts": ["At cell 3's lowest site, the relaxation stopped at its limit, with forces of up to 0.04 eV/Å."]}, "run_times": ["r²SCAN+rVV10 relaxation and vibrations of the free gas, in VASP (2 atoms): 442 s on 16 vCPUs (AMD EPYC).", "single points in r²SCAN+rVV10, then rev-vdW-DF2, then r²SCAN, then PBE0-D3(BJ), in VASP, 16 runs (2 to 110 atoms): 340 to 4,085 s each on 16 vCPUs (AMD EPYC, Intel Xeon).", "r²SCAN+rVV10 relaxation of the film alone, in VASP, 7 runs (108 atoms): 242 to 429 s each on 16 vCPUs (AMD EPYC, Intel Xeon).", "the search for sites and paths with the learned potential PET-MAD-S 1.6, 5 runs (110 atoms): 2,306 to 4,348 s each on 16 vCPUs (AMD EPYC).", "r²SCAN+rVV10 relaxation of the gas at a site, in VASP, 18 runs (110 atoms): 350 to 2,599 s each on 16 vCPUs (AMD EPYC, Intel Xeon).", "r²SCAN+rVV10 search for the saddle at a top, in VASP, 7 runs (110 atoms): 806 to 1,415 s each on 16 vCPUs (AMD EPYC, Intel Xeon).", "r²SCAN+rVV10 relaxations from both sides of the highest top, in VASP, 5 runs (110 atoms): 2,431 to 4,019 s each on 16 vCPUs (AMD EPYC, Intel Xeon).", "single points in r²SCAN+rVV10, in VASP, 10 runs (108 atoms): 198 to 375 s each on 16 vCPUs (AMD EPYC, Intel Xeon).", "r²SCAN+rVV10 vibrations of the gas in the held film, in VASP, 10 runs (110 atoms): 976 to 2,768 s each on 16 vCPUs (AMD EPYC, Intel Xeon)."]}